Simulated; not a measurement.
{"material": "amorphous ScTaO₄ on GaN", "family": "amorphous insulators on GaN and silicon carbide", "design": {"channel": "GaN", "host": "Sc", "guest": "Ta", "share": 0.5, "nitrogen": 0}, "what": "one periodic stack of amorphous ScTaO₄ and GaN(0001), with two interfaces", "formula": "Ga120Sc18Ta18H18N120O81", "method": "Quenched from the melt with the learned potential PET-MAD, and partly relaxed in r²SCAN with the channel's inner planes held. The barriers use this stack's line-up, HSE06 edges for the channel, and dielectric-dependent PBE0 edges for the vibrating glass. The channel is two mirrored halves, whose backs are capped with hydrogen and face each other across a gap.", "check_against_measurements": {"summary": "Barriers for holes were compared with 18 photoemission values from three groups, mostly of simple oxides on GaN. A change of insulator within one group's values was 0.63 eV off, against 1.03 eV for predicting no change, but among the metal oxides alone it was hardly better than predicting no change. Barriers for electrons failed the same check (1.6 eV off, no better than no change), and oxynitrides, the interface's own dipole and the other properties are unchecked.", "properties": {"barrier for holes": {"bar": "missed, with an error in a change of 0.63 eV, where 0.5 was allowed and predicting no change gives 1.03", "least_change_taken_as_resolved": "0.65 eV"}}, "failed": {"barrier for electrons": "an error in a change of 1.63 eV, against a bar of 0.50 and 1.60 for predicting no change"}}, "known_limit": "Against 12 measured cases on GaN and SiC, ten of this method's conduction edges were within about 0.8 eV, as often high as low. MgO's was about 3 eV too low, and that of an oxide of Al and Ti 1.5 eV too high. So a change in the barrier for electrons between insulators was no better than predicting none.", "caveats": ["By our own rule, a cell is partly crystallised if its cations' strongest Bragg peak is over half a perfect crystal's. Glassy ones have 0.15 to 0.4 of it, and some lie between.", "The hybrid's gaps of these glasses can miss those of real films by about 2 eV either way. Silica's is 9.9 eV against a measured 8.9 (Afanas'ev and Stesmans, 2000), and MgO's barriers on GaN are 2.3 eV for holes and 0.1 for electrons, against a measured 1.2 and 2.8 (Supardan and colleagues, 2019)."], "against_photoemission": "This very pair wasn't compared. In the check's Ta₂O₅ on GaN, the insulator's conduction edge over the channel's valence edge is 0.78 eV above one group's measured value, and the barrier for holes is 0.44 eV above one group's measured value. This design may miss by another amount.", "quench_ps": 13.8, "partly_crystallised": false, "strongest_bragg_peak_of_the_cations": 0.322, "barriers_ev": {"electrons": 1.448, "holes": 1.143}, "r2scan_gap_at_one_k_point_ev": 2.409, "largest_force_left_ev_angstrom": 0.084, "structure_from_learned_potential": {"lattice_angstrom": [[9.567, 5.524, 0.0], [-9.567, 5.524, 0.0], [0.0, 0.0, 46.856]], "sites_fractional": [["Ga", 0.0045, 0.5026, 0.5974], ["Ga", 0.173, 0.8398, 0.5972], ["Ga", 0.0101, 0.0105, 0.5999], ["Ga", 0.1756, 0.3384, 0.5987], ["Ga", 0.3404, 0.6688, 0.5981], ["Ga", 0.3394, 0.1712, 0.5984], ["Ga", 0.5087, 0.5068, 0.5984], ["Ga", 0.6726, 0.8369, 0.5973], ["Ga", 0.5065, 0.0021, 0.5996], ["Ga", 0.6734, 0.3351, 0.6], ["Ga", 0.8399, 0.6679, 0.5972], ["Ga", 0.8375, 0.1687, 0.6003], ["N", 0.1727, 0.671, 0.585], ["N", 0.3408, 0.0042, 0.5852], ["N", 0.1742, 0.1718, 0.5842], ["N", 0.3402, 0.5045, 0.5847], ["N", 0.5046, 0.836, 0.585], ["N", 0.5074, 0.337, 0.586], ["N", 0.6763, 0.6732, 0.5836], ["N", 0.8408, 0.0045, 0.5855], ["N", 0.6711, 0.168, 0.5854], ["N", 0.8375, 0.5005, 0.5844], ["N", 0.0062, 0.8403, 0.5859], ["N", 0.0054, 0.3353, 0.5861], ["Ga", 0.1676, 0.6672, 0.5432], ["Ga", 0.3349, 0.001, 0.5434], ["Ga", 0.1674, 0.1671, 0.5432], ["Ga", 0.3342, 0.5004, 0.5433], ["Ga", 0.5005, 0.8339, 0.5433], ["Ga", 0.5013, 0.3339, 0.5439], ["Ga", 0.6677, 0.6675, 0.5428], ["Ga", 0.8347, 0.001, 0.5438], ["Ga", 0.6673, 0.1668, 0.5439], ["Ga", 0.8332, 0.4994, 0.5431], ["Ga", 0.0006, 0.8348, 0.5436], ["Ga", 0.0004, 0.3328, 0.5438], ["N", 0.0, 0.5, 0.5297], ["N", 0.1667, 0.8333, 0.5297], ["N", 0.0, 0.0, 0.5297], ["N", 0.1667, 0.3333, 0.5297], ["N", 0.3333, 0.6667, 0.5297], ["N", 0.3333, 0.1667, 0.5297], ["N", 0.5, 0.5, 0.5297], ["N", 0.6667, 0.8333, 0.5297], ["N", 0.5, 0.0, 0.5297], ["N", 0.6667, 0.3333, 0.5297], ["N", 0.8333, 0.6667, 0.5297], ["N", 0.8333, 0.1667, 0.5297], ["Ga", 0.0, 0.5, 0.488], ["Ga", 0.1667, 0.8333, 0.488], ["Ga", 0.0, 0.0, 0.488], ["Ga", 0.1667, 0.3333, 0.488], ["Ga", 0.3333, 0.6667, 0.488], ["Ga", 0.3333, 0.1667, 0.488], ["Ga", 0.5, 0.5, 0.488], ["Ga", 0.6667, 0.8333, 0.488], ["Ga", 0.5, 0.0, 0.488], ["Ga", 0.6667, 0.3333, 0.488], ["Ga", 0.8333, 0.6667, 0.488], ["Ga", 0.8333, 0.1667, 0.488], ["N", 0.1667, 0.6667, 0.4743], ["N", 0.3333, 1.0, 0.4743], ["N", 0.1667, 0.1667, 0.4743], ["N", 0.3333, 0.5, 0.4743], ["N", 0.5, 0.8333, 0.4743], ["N", 0.5, 0.3333, 0.4743], ["N", 0.6667, 0.6667, 0.4743], ["N", 0.8333, 1.0, 0.4743], ["N", 0.6667, 0.1667, 0.4743], ["N", 0.8333, 0.5, 0.4743], ["N", 0.0, 0.8333, 0.4743], ["N", 1.0, 0.3333, 0.4743], ["Ga", 0.1667, 0.6667, 0.4325], ["Ga", 0.3333, 1.0, 0.4325], ["Ga", 0.1667, 0.1667, 0.4325], ["Ga", 0.3333, 0.5, 0.4325], ["Ga", 0.5, 0.8333, 0.4325], ["Ga", 0.5, 0.3333, 0.4325], ["Ga", 0.6667, 0.6667, 0.4325], ["Ga", 0.8333, 1.0, 0.4325], ["Ga", 0.6667, 0.1667, 0.4325], ["Ga", 0.8333, 0.5, 0.4325], ["Ga", 0.0, 0.8333, 0.4325], ["Ga", 1.0, 0.3333, 0.4325], ["N", 0.0, 0.5, 0.4189], ["N", 0.1667, 0.8333, 0.4189], ["N", 0.0, 0.0, 0.4189], ["N", 0.1667, 0.3333, 0.4189], ["N", 0.3333, 0.6667, 0.4189], ["N", 0.3333, 0.1667, 0.4189], ["N", 0.5, 0.5, 0.4189], ["N", 0.6667, 0.8333, 0.4189], ["N", 0.5, 0.0, 0.4189], ["N", 0.6667, 0.3333, 0.4189], ["N", 0.8333, 0.6667, 0.4189], ["N", 0.8333, 0.1667, 0.4189], ["Ga", 0.0, 0.5, 0.3771], ["Ga", 0.1667, 0.8333, 0.3771], ["Ga", 0.0, 0.0, 0.3771], ["Ga", 0.1667, 0.3333, 0.3771], ["Ga", 0.3333, 0.6667, 0.3771], ["Ga", 0.3333, 0.1667, 0.3771], ["Ga", 0.5, 0.5, 0.3771], ["Ga", 0.6667, 0.8333, 0.3771], ["Ga", 0.5, 0.0, 0.3771], ["Ga", 0.6667, 0.3333, 0.3771], ["Ga", 0.8333, 0.6667, 0.3771], ["Ga", 0.8333, 0.1667, 0.3771], ["N", 0.1667, 0.6667, 0.3634], ["N", 0.3333, 1.0, 0.3634], ["N", 0.1667, 0.1667, 0.3634], ["N", 0.3333, 0.5, 0.3634], ["N", 0.5, 0.8333, 0.3634], ["N", 0.5, 0.3333, 0.3634], ["N", 0.6667, 0.6667, 0.3634], ["N", 0.8333, 1.0, 0.3634], ["N", 0.6667, 0.1667, 0.3634], ["N", 0.8333, 0.5, 0.3634], ["N", 0.0, 0.8333, 0.3634], ["N", 1.0, 0.3333, 0.3634], ["H", 0.3333, 1.0, 0.3417], ["H", 0.1667, 0.1667, 0.3417], ["H", 0.3333, 0.5, 0.3417], ["H", 0.5, 0.8333, 0.3417], ["H", 0.6667, 0.6667, 0.3417], ["H", 0.6667, 0.1667, 0.3417], ["H", 0.8333, 0.5, 0.3417], ["H", 0.0, 0.8333, 0.3417], ["H", 1.0, 0.3333, 0.3417], ["Ga", 0.9983, 0.4969, 0.9995], ["Ga", 0.1637, 0.834, 0.0005], ["Ga", 0.9967, 0.9998, 0.9998], ["Ga", 0.1639, 0.3321, 0.0001], ["Ga", 0.3283, 0.6666, 0.002], ["Ga", 0.3318, 0.1662, 0.9992], ["Ga", 0.5, 0.5002, 0.001], ["Ga", 0.6607, 0.8299, 0.9988], ["Ga", 0.4968, 0.997, 0.9992], ["Ga", 0.6637, 0.3282, 0.0004], ["Ga", 0.8301, 0.6653, 0.0028], ["Ga", 0.8295, 0.1627, 0.9988], ["N", 0.1601, 0.6661, 0.0142], ["N", 0.3319, 0.0005, 0.0132], ["N", 0.1654, 0.1666, 0.0128], ["N", 0.3312, 0.4988, 0.0133], ["N", 0.4951, 0.8325, 0.0143], ["N", 0.4979, 0.3309, 0.014], ["N", 0.6636, 0.6657, 0.0144], ["N", 0.8293, 0.996, 0.013], ["N", 0.6624, 0.1624, 0.0138], ["N", 0.831, 0.4959, 0.013], ["N", 0.9983, 0.8347, 0.0146], ["N", 0.9973, 0.3298, 0.0135], ["Ga", 0.1654, 0.6667, 0.0556], ["Ga", 0.3339, 0.0004, 0.055], ["Ga", 0.1667, 0.1666, 0.055], ["Ga", 0.3331, 0.4996, 0.0554], ["Ga", 0.5, 0.834, 0.0555], ["Ga", 0.4998, 0.3326, 0.0554], ["Ga", 0.666, 0.6671, 0.0557], ["Ga", 0.8326, 0.9994, 0.0548], ["Ga", 0.6661, 0.1657, 0.0552], ["Ga", 0.8332, 0.4989, 0.0553], ["Ga", 0.0005, 0.8343, 0.0558], ["Ga", 0.9993, 0.3324, 0.0551], ["N", 0.0, 0.5, 0.0691], ["N", 0.1667, 0.8333, 0.0691], ["N", 0.0, 0.0, 0.0691], ["N", 0.1667, 0.3333, 0.0691], ["N", 0.3333, 0.6667, 0.0691], ["N", 0.3333, 0.1667, 0.0691], ["N", 0.5, 0.5, 0.0691], ["N", 0.6667, 0.8333, 0.0691], ["N", 0.5, 0.0, 0.0691], ["N", 0.6667, 0.3333, 0.0691], ["N", 0.8333, 0.6667, 0.0691], ["N", 0.8333, 0.1667, 0.0691], ["Ga", 0.0, 0.5, 0.1109], ["Ga", 0.1667, 0.8333, 0.1109], ["Ga", 0.0, 0.0, 0.1109], ["Ga", 0.1667, 0.3333, 0.1109], ["Ga", 0.3333, 0.6667, 0.1109], ["Ga", 0.3333, 0.1667, 0.1109], ["Ga", 0.5, 0.5, 0.1109], ["Ga", 0.6667, 0.8333, 0.1109], ["Ga", 0.5, 0.0, 0.1109], ["Ga", 0.6667, 0.3333, 0.1109], ["Ga", 0.8333, 0.6667, 0.1109], ["Ga", 0.8333, 0.1667, 0.1109], ["N", 0.1667, 0.6667, 0.1245], ["N", 0.3333, 1.0, 0.1245], ["N", 0.1667, 0.1667, 0.1245], ["N", 0.3333, 0.5, 0.1245], ["N", 0.5, 0.8333, 0.1245], ["N", 0.5, 0.3333, 0.1245], ["N", 0.6667, 0.6667, 0.1245], ["N", 0.8333, 1.0, 0.1245], ["N", 0.6667, 0.1667, 0.1245], ["N", 0.8333, 0.5, 0.1245], ["N", 0.0, 0.8333, 0.1245], ["N", 1.0, 0.3333, 0.1245], ["Ga", 0.1667, 0.6667, 0.1663], ["Ga", 0.3333, 1.0, 0.1663], ["Ga", 0.1667, 0.1667, 0.1663], ["Ga", 0.3333, 0.5, 0.1663], ["Ga", 0.5, 0.8333, 0.1663], ["Ga", 0.5, 0.3333, 0.1663], ["Ga", 0.6667, 0.6667, 0.1663], ["Ga", 0.8333, 1.0, 0.1663], ["Ga", 0.6667, 0.1667, 0.1663], ["Ga", 0.8333, 0.5, 0.1663], ["Ga", 0.0, 0.8333, 0.1663], ["Ga", 1.0, 0.3333, 0.1663], ["N", 0.0, 0.5, 0.1799], ["N", 0.1667, 0.8333, 0.1799], ["N", 0.0, 0.0, 0.1799], ["N", 0.1667, 0.3333, 0.1799], ["N", 0.3333, 0.6667, 0.1799], ["N", 0.3333, 0.1667, 0.1799], ["N", 0.5, 0.5, 0.1799], ["N", 0.6667, 0.8333, 0.1799], ["N", 0.5, 0.0, 0.1799], ["N", 0.6667, 0.3333, 0.1799], ["N", 0.8333, 0.6667, 0.1799], ["N", 0.8333, 0.1667, 0.1799], ["Ga", 0.0, 0.5, 0.2217], ["Ga", 0.1667, 0.8333, 0.2217], ["Ga", 0.0, 0.0, 0.2217], ["Ga", 0.1667, 0.3333, 0.2217], ["Ga", 0.3333, 0.6667, 0.2217], ["Ga", 0.3333, 0.1667, 0.2217], ["Ga", 0.5, 0.5, 0.2217], ["Ga", 0.6667, 0.8333, 0.2217], ["Ga", 0.5, 0.0, 0.2217], ["Ga", 0.6667, 0.3333, 0.2217], ["Ga", 0.8333, 0.6667, 0.2217], ["Ga", 0.8333, 0.1667, 0.2217], ["N", 0.1667, 0.6667, 0.2354], ["N", 0.3333, 1.0, 0.2354], ["N", 0.1667, 0.1667, 0.2354], ["N", 0.3333, 0.5, 0.2354], ["N", 0.5, 0.8333, 0.2354], ["N", 0.5, 0.3333, 0.2354], ["N", 0.6667, 0.6667, 0.2354], ["N", 0.8333, 1.0, 0.2354], ["N", 0.6667, 0.1667, 0.2354], ["N", 0.8333, 0.5, 0.2354], ["N", 0.0, 0.8333, 0.2354], ["N", 1.0, 0.3333, 0.2354], ["H", 0.3333, 1.0, 0.2571], ["H", 0.1667, 0.1667, 0.2571], ["H", 0.3333, 0.5, 0.2571], ["H", 0.5, 0.8333, 0.2571], ["H", 0.6667, 0.6667, 0.2571], ["H", 0.6667, 0.1667, 0.2571], ["H", 0.8333, 0.5, 0.2571], ["H", 0.0, 0.8333, 0.2571], ["H", 1.0, 0.3333, 0.2571], ["O", 0.2082, 0.3408, 0.6371], ["O", 0.5254, 0.1454, 0.6851], ["O", 0.8309, 0.7385, 0.7864], ["Sc", 0.6218, 0.6734, 0.7693], ["O", 0.0358, 0.819, 0.8628], ["Ta", 0.209, 0.0561, 0.8293], ["O", 0.9882, 0.1061, 0.9018], ["O", 0.0791, 0.0845, 0.8499], ["Sc", 0.4756, 0.8003, 0.9378], ["O", 0.465, 0.5515, 0.7386], ["O", 0.8595, 0.8057, 0.9094], ["O", 0.3684, 0.5958, 0.9208], ["Sc", 0.6684, 0.1436, 0.9358], ["O", 0.3386, 0.1758, 0.9585], ["Sc", 0.3522, 0.022, 0.6655], ["O", 0.1047, 0.8975, 0.8068], ["Sc", 0.961, 0.2682, 0.887], ["O", 0.4596, 0.4444, 0.8625], ["Ta", 0.6601, 0.9229, 0.8736], ["O", 0.0124, 0.9668, 0.7417], ["Ta", 0.2865, 0.4642, 0.766], ["O", 0.7425, 0.6877, 0.734], ["O", 0.4973, 0.1658, 0.9139], ["O", 0.0356, 0.7085, 0.7431], ["O", 0.3266, 0.156, 0.6379], ["O", 0.1579, 0.861, 0.9612], ["O", 0.1389, 0.9908, 0.9123], ["Ta", 0.5311, 0.96, 0.7649], ["O", 0.6961, 0.5425, 0.6827], ["O", 0.61, 0.7979, 0.962], ["O", 0.6836, 0.0079, 0.6829], ["O", 0.3615, 0.8597, 0.7478], ["O", 0.5091, 0.9974, 0.6395], ["Ta", 0.8646, 0.4977, 0.9086], ["Sc", 0.6422, 0.1387, 0.8326], ["Sc", 0.5286, 0.4088, 0.82], ["O", 0.6219, 0.1338, 0.7451], ["O", 0.5529, 0.549, 0.6351], ["O", 0.5403, 0.927, 0.8482], ["Sc", 0.1585, 0.7114, 0.8857], ["O", 0.5498, 0.6713, 0.6843], ["Ta", 0.7089, 0.6892, 0.6572], ["O", 0.5526, 0.7012, 0.8816], ["O", 0.3695, 0.3072, 0.9107], ["O", 0.3275, 0.8114, 0.6845], ["Ta", 0.9195, 0.7799, 0.7503], ["Ta", 0.2029, 0.2045, 0.6618], ["O", 0.6435, 0.3046, 0.9602], ["Sc", 0.5205, 0.8339, 0.6652], ["O", 0.2328, 0.5681, 0.7434], ["Ta", 0.9884, 0.4077, 0.8151], ["O", 0.01, 0.0018, 0.9596], ["O", 0.5916, 0.3538, 0.784], ["Sc", 0.18, 0.1271, 0.726], ["Sc", 0.1999, 0.7089, 0.7254], ["O", 0.8255, 0.1538, 0.6394], ["O", 0.1656, 0.3384, 0.9589], ["Sc", 0.1617, 0.1881, 0.9287], ["Ta", 0.9809, 0.8283, 0.9418], ["O", 0.715, 0.5973, 0.8351], ["Sc", 0.85, 0.4959, 0.6659], ["Ta", 0.5364, 0.2482, 0.7512], ["O", 0.506, 0.4711, 0.9622], ["Ta", 0.9864, 0.9474, 0.881], ["O", 0.8426, 0.8466, 0.6777], ["Ta", 0.6882, 0.1761, 0.6666], ["O", 0.3068, 0.8278, 0.9107], ["O", 0.14, 0.4203, 0.7936], ["O", 0.276, 0.6122, 0.8656], ["O", 0.3482, 0.1384, 0.7481], ["O", 0.8788, 0.5413, 0.8722], ["O", 0.9837, 0.573, 0.8138], ["O", 0.0606, 0.1662, 0.6894], ["O", 0.8051, 0.1519, 0.9609], ["O", 0.6113, 0.8464, 0.7691], ["Sc", 0.3228, 0.9877, 0.9334], ["O", 0.8446, 0.6566, 0.6368], ["O", 0.0682, 0.5139, 0.9061], ["O", 0.0072, 0.6892, 0.9187], ["O", 0.0178, 0.4845, 0.9604], ["O", 0.4791, 0.9825, 0.9587], ["O", 0.2173, 0.2971, 0.7489], ["O", 0.8171, 0.3276, 0.6873], ["O", 0.1866, 0.8418, 0.6382], ["O", 0.3354, 0.6779, 0.6386], ["O", 0.3169, 0.0503, 0.8594], ["O", 0.0608, 0.6241, 0.6881], ["O", 0.5795, 0.384, 0.7243], ["O", 0.3312, 0.228, 0.8141], ["Sc", 0.4506, 0.234, 0.8769], ["Ta", 0.5205, 0.5016, 0.7043], ["O", 0.451, 0.5242, 0.792], ["O", 0.6728, 0.473, 0.9115], ["O", 0.0245, 0.3746, 0.8512], ["O", 0.1779, 0.3676, 0.9032], ["O", 0.3593, 0.3597, 0.6879], ["Ta", 0.1807, 0.6877, 0.656], ["Sc", 0.8784, 0.0325, 0.6675], ["Sc", 0.9301, 0.7146, 0.8232], ["O", 0.8165, 0.3034, 0.9089], ["O", 0.8142, 0.257, 0.808], ["O", 0.585, 0.2766, 0.8455], ["O", 0.8479, 0.6876, 0.9639], ["O", 0.7831, 0.116, 0.8644], ["O", 0.7073, 0.3297, 0.6387], ["Sc", 0.6889, 0.6313, 0.8743], ["O", 0.2321, 0.0708, 0.6885], ["O", 0.8034, 0.8687, 0.8619], ["O", 0.0211, 0.5329, 0.6368], ["O", 0.6722, 0.8357, 0.6372], ["Ta", 0.1707, 0.4967, 0.9392], ["Ta", 0.5114, 0.3408, 0.9389], ["Ta", 0.3563, 0.5252, 0.8831], ["O", 0.2931, 0.656, 0.963], ["O", 0.0365, 0.0566, 0.6387], ["O", 0.6193, 0.9611, 0.9105], ["O", 0.5147, 0.0334, 0.7986]]}, "structure_after_r2scan": {"lattice_angstrom": [[9.567, 5.524, 0.0], [-9.567, 5.524, 0.0], [0.0, 0.0, 46.856]], "sites_fractional": [["Ga", 0.0037, 0.5018, 0.5975], ["Ga", 0.1721, 0.8389, 0.5972], ["Ga", 0.0092, 0.0102, 0.6], ["Ga", 0.1747, 0.3375, 0.5987], ["Ga", 0.3392, 0.668, 0.5982], ["Ga", 0.3382, 0.1704, 0.5986], ["Ga", 0.508, 0.5062, 0.5984], ["Ga", 0.6721, 0.836, 0.5978], ["Ga", 0.5056, 0.0017, 0.5998], ["Ga", 0.6727, 0.3341, 0.5999], ["Ga", 0.8389, 0.6675, 0.5974], ["Ga", 0.8364, 0.1677, 0.6004], ["N", 0.172, 0.6706, 0.5849], ["N", 0.34, 0.0037, 0.5853], ["N", 0.1738, 0.1713, 0.5843], ["N", 0.3395, 0.5039, 0.5848], ["N", 0.5043, 0.8355, 0.5853], ["N", 0.5066, 0.3363, 0.5861], ["N", 0.6758, 0.6728, 0.5837], ["N", 0.8399, 0.0038, 0.5856], ["N", 0.6703, 0.1673, 0.5854], ["N", 0.8369, 0.5001, 0.5846], ["N", 0.0055, 0.8398, 0.5859], ["N", 0.0046, 0.3346, 0.5861], ["Ga", 0.1675, 0.6671, 0.5432], ["Ga", 0.335, 0.001, 0.5435], ["Ga", 0.1674, 0.1671, 0.5433], ["Ga", 0.3341, 0.5004, 0.5433], ["Ga", 0.5006, 0.834, 0.5435], ["Ga", 0.5012, 0.3337, 0.544], ["Ga", 0.6678, 0.6677, 0.5429], ["Ga", 0.8345, 0.0008, 0.5439], ["Ga", 0.6672, 0.1667, 0.5439], ["Ga", 0.8331, 0.4995, 0.5432], ["Ga", 0.0004, 0.8348, 0.5437], ["Ga", 0.0003, 0.3327, 0.5439], ["N", 0.0, 0.5, 0.5297], ["N", 0.1667, 0.8333, 0.5297], ["N", 0.0, 0.0, 0.5297], ["N", 0.1667, 0.3333, 0.5297], ["N", 0.3333, 0.6667, 0.5297], ["N", 0.3333, 0.1667, 0.5297], ["N", 0.5, 0.5, 0.5297], ["N", 0.6667, 0.8333, 0.5297], ["N", 0.5, 0.0, 0.5297], ["N", 0.6667, 0.3333, 0.5297], ["N", 0.8333, 0.6667, 0.5297], ["N", 0.8333, 0.1667, 0.5297], ["Ga", 0.0, 0.5, 0.488], ["Ga", 0.1667, 0.8333, 0.488], ["Ga", 0.0, 0.0, 0.488], ["Ga", 0.1667, 0.3333, 0.488], ["Ga", 0.3333, 0.6667, 0.488], ["Ga", 0.3333, 0.1667, 0.488], ["Ga", 0.5, 0.5, 0.488], ["Ga", 0.6667, 0.8333, 0.488], ["Ga", 0.5, 0.0, 0.488], ["Ga", 0.6667, 0.3333, 0.488], ["Ga", 0.8333, 0.6667, 0.488], ["Ga", 0.8333, 0.1667, 0.488], ["N", 0.1667, 0.6667, 0.4743], ["N", 0.3333, 1.0, 0.4743], ["N", 0.1667, 0.1667, 0.4743], ["N", 0.3333, 0.5, 0.4743], ["N", 0.5, 0.8333, 0.4743], ["N", 0.5, 0.3333, 0.4743], ["N", 0.6667, 0.6667, 0.4743], ["N", 0.8333, 1.0, 0.4743], ["N", 0.6667, 0.1667, 0.4743], ["N", 0.8333, 0.5, 0.4743], ["N", 0.0, 0.8333, 0.4743], ["N", 1.0, 0.3333, 0.4743], ["Ga", 0.1667, 0.6667, 0.4325], ["Ga", 0.3333, 1.0, 0.4325], ["Ga", 0.1667, 0.1667, 0.4325], ["Ga", 0.3333, 0.5, 0.4325], ["Ga", 0.5, 0.8333, 0.4325], ["Ga", 0.5, 0.3333, 0.4325], ["Ga", 0.6667, 0.6667, 0.4325], ["Ga", 0.8333, 1.0, 0.4325], ["Ga", 0.6667, 0.1667, 0.4325], ["Ga", 0.8333, 0.5, 0.4325], ["Ga", 0.0, 0.8333, 0.4325], ["Ga", 1.0, 0.3333, 0.4325], ["N", 0.0, 0.5, 0.4189], ["N", 0.1667, 0.8333, 0.4189], ["N", 0.0, 0.0, 0.4189], ["N", 0.1667, 0.3333, 0.4189], ["N", 0.3333, 0.6667, 0.4189], ["N", 0.3333, 0.1667, 0.4189], ["N", 0.5, 0.5, 0.4189], ["N", 0.6667, 0.8333, 0.4189], ["N", 0.5, 0.0, 0.4189], ["N", 0.6667, 0.3333, 0.4189], ["N", 0.8333, 0.6667, 0.4189], ["N", 0.8333, 0.1667, 0.4189], ["Ga", 0.0, 0.5, 0.3771], ["Ga", 0.1667, 0.8333, 0.3771], ["Ga", 0.0, 0.0, 0.3771], ["Ga", 0.1667, 0.3333, 0.3771], ["Ga", 0.3333, 0.6667, 0.3771], ["Ga", 0.3333, 0.1667, 0.3771], ["Ga", 0.5, 0.5, 0.3771], ["Ga", 0.6667, 0.8333, 0.3771], ["Ga", 0.5, 0.0, 0.3771], ["Ga", 0.6667, 0.3333, 0.3771], ["Ga", 0.8333, 0.6667, 0.3771], ["Ga", 0.8333, 0.1667, 0.3771], ["N", 0.1667, 0.6667, 0.3634], ["N", 0.3333, 1.0, 0.3634], ["N", 0.1667, 0.1667, 0.3634], ["N", 0.3333, 0.5, 0.3634], ["N", 0.5, 0.8333, 0.3634], ["N", 0.5, 0.3333, 0.3634], ["N", 0.6667, 0.6667, 0.3634], ["N", 0.8333, 1.0, 0.3634], ["N", 0.6667, 0.1667, 0.3634], ["N", 0.8333, 0.5, 0.3634], ["N", 0.0, 0.8333, 0.3634], ["N", 1.0, 0.3333, 0.3634], ["H", 0.3333, 1.0, 0.3417], ["H", 0.1667, 0.1667, 0.3417], ["H", 0.3333, 0.5, 0.3417], ["H", 0.5, 0.8333, 0.3417], ["H", 0.6667, 0.6667, 0.3417], ["H", 0.6667, 0.1667, 0.3417], ["H", 0.8333, 0.5, 0.3417], ["H", 0.0, 0.8333, 0.3417], ["H", 1.0, 0.3333, 0.3417], ["Ga", 0.9959, 0.4957, 0.9997], ["Ga", 0.1608, 0.8325, 0.0007], ["Ga", 0.9946, 0.9991, 0.9999], ["Ga", 0.1612, 0.3311, 0.9998], ["Ga", 0.3255, 0.6646, 0.0018], ["Ga", 0.3295, 0.1648, 0.9996], ["Ga", 0.4973, 0.4986, 0.0008], ["Ga", 0.6573, 0.8278, 0.9986], ["Ga", 0.494, 0.9953, 0.9991], ["Ga", 0.6604, 0.3263, 0.0], ["Ga", 0.8277, 0.664, 0.003], ["Ga", 0.8264, 0.1616, 0.9984], ["N", 0.158, 0.665, 0.0142], ["N", 0.3294, 0.9989, 0.0133], ["N", 0.1633, 0.1661, 0.0129], ["N", 0.3287, 0.4973, 0.0133], ["N", 0.4922, 0.8309, 0.0142], ["N", 0.4959, 0.3299, 0.014], ["N", 0.6609, 0.664, 0.0144], ["N", 0.8266, 0.9949, 0.0128], ["N", 0.6599, 0.1612, 0.0136], ["N", 0.8283, 0.4943, 0.013], ["N", 0.9959, 0.8338, 0.0147], ["N", 0.9948, 0.3284, 0.0134], ["Ga", 0.1652, 0.6667, 0.0556], ["Ga", 0.3336, 0.0002, 0.055], ["Ga", 0.1665, 0.1667, 0.055], ["Ga", 0.3327, 0.4994, 0.0553], ["Ga", 0.4995, 0.8338, 0.0554], ["Ga", 0.4997, 0.3326, 0.0554], ["Ga", 0.6655, 0.6669, 0.0556], ["Ga", 0.8321, 0.9993, 0.0546], ["Ga", 0.6658, 0.1656, 0.055], ["Ga", 0.8328, 0.4986, 0.0552], ["Ga", 0.0002, 0.8342, 0.0558], ["Ga", 0.999, 0.3322, 0.055], ["N", 0.0, 0.5, 0.0691], ["N", 0.1667, 0.8333, 0.0691], ["N", 0.0, 0.0, 0.0691], ["N", 0.1667, 0.3333, 0.0691], ["N", 0.3333, 0.6667, 0.0691], ["N", 0.3333, 0.1667, 0.0691], ["N", 0.5, 0.5, 0.0691], ["N", 0.6667, 0.8333, 0.0691], ["N", 0.5, 0.0, 0.0691], ["N", 0.6667, 0.3333, 0.0691], ["N", 0.8333, 0.6667, 0.0691], ["N", 0.8333, 0.1667, 0.0691], ["Ga", 0.0, 0.5, 0.1109], ["Ga", 0.1667, 0.8333, 0.1109], ["Ga", 0.0, 0.0, 0.1109], ["Ga", 0.1667, 0.3333, 0.1109], ["Ga", 0.3333, 0.6667, 0.1109], ["Ga", 0.3333, 0.1667, 0.1109], ["Ga", 0.5, 0.5, 0.1109], ["Ga", 0.6667, 0.8333, 0.1109], ["Ga", 0.5, 0.0, 0.1109], ["Ga", 0.6667, 0.3333, 0.1109], ["Ga", 0.8333, 0.6667, 0.1109], ["Ga", 0.8333, 0.1667, 0.1109], ["N", 0.1667, 0.6667, 0.1245], ["N", 0.3333, 1.0, 0.1245], ["N", 0.1667, 0.1667, 0.1245], ["N", 0.3333, 0.5, 0.1245], ["N", 0.5, 0.8333, 0.1245], ["N", 0.5, 0.3333, 0.1245], ["N", 0.6667, 0.6667, 0.1245], ["N", 0.8333, 1.0, 0.1245], ["N", 0.6667, 0.1667, 0.1245], ["N", 0.8333, 0.5, 0.1245], ["N", 0.0, 0.8333, 0.1245], ["N", 1.0, 0.3333, 0.1245], ["Ga", 0.1667, 0.6667, 0.1663], ["Ga", 0.3333, 1.0, 0.1663], ["Ga", 0.1667, 0.1667, 0.1663], ["Ga", 0.3333, 0.5, 0.1663], ["Ga", 0.5, 0.8333, 0.1663], ["Ga", 0.5, 0.3333, 0.1663], ["Ga", 0.6667, 0.6667, 0.1663], ["Ga", 0.8333, 1.0, 0.1663], ["Ga", 0.6667, 0.1667, 0.1663], ["Ga", 0.8333, 0.5, 0.1663], ["Ga", 0.0, 0.8333, 0.1663], ["Ga", 1.0, 0.3333, 0.1663], ["N", 0.0, 0.5, 0.1799], ["N", 0.1667, 0.8333, 0.1799], ["N", 0.0, 0.0, 0.1799], ["N", 0.1667, 0.3333, 0.1799], ["N", 0.3333, 0.6667, 0.1799], ["N", 0.3333, 0.1667, 0.1799], ["N", 0.5, 0.5, 0.1799], ["N", 0.6667, 0.8333, 0.1799], ["N", 0.5, 0.0, 0.1799], ["N", 0.6667, 0.3333, 0.1799], ["N", 0.8333, 0.6667, 0.1799], ["N", 0.8333, 0.1667, 0.1799], ["Ga", 0.0, 0.5, 0.2217], ["Ga", 0.1667, 0.8333, 0.2217], ["Ga", 0.0, 0.0, 0.2217], ["Ga", 0.1667, 0.3333, 0.2217], ["Ga", 0.3333, 0.6667, 0.2217], ["Ga", 0.3333, 0.1667, 0.2217], ["Ga", 0.5, 0.5, 0.2217], ["Ga", 0.6667, 0.8333, 0.2217], ["Ga", 0.5, 0.0, 0.2217], ["Ga", 0.6667, 0.3333, 0.2217], ["Ga", 0.8333, 0.6667, 0.2217], ["Ga", 0.8333, 0.1667, 0.2217], ["N", 0.1667, 0.6667, 0.2354], ["N", 0.3333, 1.0, 0.2354], ["N", 0.1667, 0.1667, 0.2354], ["N", 0.3333, 0.5, 0.2354], ["N", 0.5, 0.8333, 0.2354], ["N", 0.5, 0.3333, 0.2354], ["N", 0.6667, 0.6667, 0.2354], ["N", 0.8333, 1.0, 0.2354], ["N", 0.6667, 0.1667, 0.2354], ["N", 0.8333, 0.5, 0.2354], ["N", 0.0, 0.8333, 0.2354], ["N", 1.0, 0.3333, 0.2354], ["H", 0.3333, 1.0, 0.2571], ["H", 0.1667, 0.1667, 0.2571], ["H", 0.3333, 0.5, 0.2571], ["H", 0.5, 0.8333, 0.2571], ["H", 0.6667, 0.6667, 0.2571], ["H", 0.6667, 0.1667, 0.2571], ["H", 0.8333, 0.5, 0.2571], ["H", 0.0, 0.8333, 0.2571], ["H", 1.0, 0.3333, 0.2571], ["O", 0.2039, 0.3393, 0.6372], ["O", 0.5208, 0.1422, 0.6855], ["O", 0.8098, 0.7281, 0.7854], ["Sc", 0.5947, 0.6568, 0.7707], ["O", 0.0296, 0.8171, 0.8621], ["Ta", 0.1912, 0.0323, 0.8303], ["O", 0.9803, 0.1027, 0.9012], ["O", 0.0704, 0.0761, 0.8502], ["Sc", 0.4687, 0.7956, 0.9378], ["O", 0.4425, 0.5348, 0.7389], ["O", 0.8521, 0.8101, 0.9109], ["O", 0.3566, 0.5931, 0.9197], ["Sc", 0.661, 0.1397, 0.9354], ["O", 0.3329, 0.169, 0.9592], ["Sc", 0.3468, 0.0189, 0.666], ["O", 0.0826, 0.8809, 0.8062], ["Sc", 0.9487, 0.263, 0.8861], ["O", 0.4437, 0.436, 0.8628], ["Ta", 0.6514, 0.9153, 0.8734], ["O", 0.9885, 0.9491, 0.7401], ["Ta", 0.262, 0.449, 0.7652], ["O", 0.7097, 0.6687, 0.7335], ["O", 0.488, 0.1596, 0.9139], ["O", 0.002, 0.6851, 0.7426], ["O", 0.3235, 0.1548, 0.6381], ["O", 0.1514, 0.8555, 0.9614], ["O", 0.1306, 0.9862, 0.9125], ["Ta", 0.4985, 0.9418, 0.7666], ["O", 0.693, 0.5398, 0.6831], ["O", 0.6028, 0.7928, 0.9622], ["O", 0.6796, 0.0055, 0.6827], ["O", 0.3274, 0.8468, 0.7499], ["O", 0.5067, 0.9976, 0.6397], ["Ta", 0.8528, 0.4958, 0.9077], ["Sc", 0.6225, 0.1263, 0.8329], ["Sc", 0.5045, 0.3895, 0.8192], ["O", 0.5947, 0.1121, 0.7459], ["O", 0.5509, 0.5498, 0.6351], ["O", 0.529, 0.9164, 0.8484], ["Sc", 0.1529, 0.7134, 0.8854], ["O", 0.5449, 0.6689, 0.6846], ["Ta", 0.7057, 0.6861, 0.6578], ["O", 0.5397, 0.6931, 0.8805], ["O", 0.3542, 0.2945, 0.9111], ["O", 0.3219, 0.8086, 0.6847], ["Ta", 0.8907, 0.7624, 0.7488], ["Ta", 0.2015, 0.2054, 0.662], ["O", 0.6344, 0.2989, 0.9602], ["Sc", 0.5166, 0.8309, 0.6655], ["O", 0.2118, 0.5558, 0.7425], ["Ta", 0.967, 0.3974, 0.8146], ["O", 0.0069, 0.001, 0.9599], ["O", 0.5694, 0.3389, 0.7833], ["Sc", 0.1574, 0.1132, 0.7254], ["Sc", 0.1749, 0.6962, 0.726], ["O", 0.8204, 0.1509, 0.6393], ["O", 0.158, 0.3358, 0.9586], ["Sc", 0.1496, 0.1808, 0.9287], ["Ta", 0.9745, 0.8256, 0.942], ["O", 0.6886, 0.5822, 0.8328], ["Sc", 0.8471, 0.4931, 0.666], ["Ta", 0.518, 0.2355, 0.7502], ["O", 0.4961, 0.4644, 0.9621], ["Ta", 0.9742, 0.9398, 0.8812], ["O", 0.8392, 0.8433, 0.6785], ["Ta", 0.6831, 0.1732, 0.6665], ["O", 0.2983, 0.8229, 0.9114], ["O", 0.1165, 0.4087, 0.7929], ["O", 0.2625, 0.6126, 0.8649], ["O", 0.3301, 0.1314, 0.7473], ["O", 0.853, 0.5419, 0.8715], ["O", 0.9609, 0.5618, 0.8131], ["O", 0.0563, 0.1638, 0.6893], ["O", 0.7996, 0.1515, 0.9606], ["O", 0.5767, 0.8258, 0.7704], ["Sc", 0.3153, 0.9834, 0.9341], ["O", 0.8416, 0.6559, 0.637], ["O", 0.0551, 0.5126, 0.9058], ["O", 0.9962, 0.6872, 0.9179], ["O", 0.0116, 0.4822, 0.9606], ["O", 0.4736, 0.9783, 0.9588], ["O", 0.189, 0.2802, 0.7487], ["O", 0.8132, 0.3244, 0.6872], ["O", 0.1845, 0.84, 0.6381], ["O", 0.3331, 0.6779, 0.6385], ["O", 0.3052, 0.0298, 0.8598], ["O", 0.0528, 0.6221, 0.6877], ["O", 0.57, 0.3749, 0.7236], ["O", 0.3129, 0.2064, 0.8158], ["Sc", 0.4299, 0.2171, 0.8769], ["Ta", 0.5165, 0.5003, 0.7053], ["O", 0.4233, 0.5046, 0.7922], ["O", 0.6589, 0.4664, 0.9118], ["O", 0.0081, 0.3728, 0.8509], ["O", 0.1663, 0.3667, 0.9026], ["O", 0.3573, 0.3598, 0.6873], ["Ta", 0.1785, 0.6867, 0.6563], ["Sc", 0.8737, 0.028, 0.6671], ["Sc", 0.9089, 0.7032, 0.8226], ["O", 0.806, 0.3018, 0.9079], ["O", 0.7931, 0.2447, 0.8083], ["O", 0.5678, 0.2663, 0.8462], ["O", 0.8418, 0.685, 0.9641], ["O", 0.7721, 0.1086, 0.8642], ["O", 0.7028, 0.3269, 0.6388], ["Sc", 0.6608, 0.6036, 0.8723], ["O", 0.225, 0.0669, 0.6885], ["O", 0.7933, 0.86, 0.8617], ["O", 0.0193, 0.5315, 0.6368], ["O", 0.6725, 0.8358, 0.6377], ["Ta", 0.1607, 0.4929, 0.9387], ["Ta", 0.5008, 0.334, 0.9387], ["Ta", 0.3421, 0.524, 0.8821], ["O", 0.2871, 0.6495, 0.9629], ["O", 0.033, 0.0548, 0.6387], ["O", 0.6115, 0.9544, 0.9104], ["O", 0.4857, 0.0184, 0.8002]]}, "definitions": "The barrier for holes is the channel's valence edge less the insulator's, and that for electrons is the insulator's conduction edge less the channel's. By our own rule, the glass's valence edge passes over one filled level for every 20 anions, which in oxides usually puts it 0.2 to 0.7 eV under the highest, and with nitrogen can put it further. Its conduction edge passes over up to as many empty levels that are spread over fewer than ten atoms.", "run_times": ["r²SCAN and HSE06 on the channel's crystal (4 atoms): 11 s on 16 vCPUs (Intel Xeon).", "melt, quench and vibrations of the glass with PET-MAD, 6 runs (102 atoms): 1,487 to 1,581 s each on 4 vCPUs (AMD EPYC).", "r²SCAN relaxation of the glass in the DFT code, 6 runs (102 atoms): 207 to 460 s each on 16 vCPUs (AMD EPYC).", "levels of the glass in the DFT code, once with HSE06 and twice with dielectric-dependent PBE0, 6 runs (102 atoms): 228 to 411 s each on 16 vCPUs (AMD EPYC).", "melt and quench of the insulator on the channel with PET-MAD, 10 runs (285 atoms): 631 to 4,311 s each on 16 vCPUs (AMD EPYC, Intel Xeon).", "r²SCAN relaxation of the stack in the DFT code, 10 runs (375 atoms): 412 to 736 s each on 16 vCPUs (AMD EPYC, Intel Xeon)."]}